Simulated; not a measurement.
{"material": "amorphous SiO₂/largely crystalline HfO₂ with an oxide layer of 50% Ga and 50% V", "family": "dipole layers between amorphous silica and largely crystalline hafnia", "design": {"dopant": "V", "codopant": "Ga", "share": 50}, "added_cations_1e14_per_cm2": {"Ga": 3.63, "V": 3.63}, "method": "Learned potentials made this structure. NEP89 quenched the two films, and PET-MAD relaxed them, and then, with every mass set to 25 u, melted the middle of the stack at 5000 K, held it at 3200 K for 4.5 ps, cooled it to 1400 K in 9 ps and then to 100 K, and relaxed it. r²SCAN at 500 eV (PAW, Γ point, dipole correction) then relaxed it for up to 12 steps, towards 0.12 eV/Å. Atoms tagged 0 stayed where the potentials put them, and those tagged 2 moved as one body. The undoped stacks' and crystalline oxides' values were calculated beforehand in the DFT code, with the same PAW files. A threshold shift is the vacuum step of a blank, which is the same stack with a layer of HfO₂, less this stack's.", "check_against_measurements": "This method missed its check: for six elements, differences between mean shifts were 0.32 V off, where 0.25 was allowed and predicting no change gives 0.44. That supports a large change's direction, and not its size. The other quantities are unchecked. No measured shift was compared for Ga. No measured shift was compared for V.", "limits": "There is no silicon channel, gate metal or fixed charge, and the layer was put at the interface by hand. The potentials have no explicit long-range electrostatics. PET-MAD's energies favour large dipoles more than r²SCAN's do, so it probably exaggerates differences between layers. The slab's free faces can set its gap. The melt's height is fixed by an assumed volume for each oxide, which the added thickness mostly repeats.", "note": "This is one small glass. Its step scatters from glass to glass by 0.6 to 1.2 V, depending on the layer, so only the mean of many is a prediction. A state's shares are as the DFT code divides it among the atoms, and another division would give other shares.", "zero_of_the_shifts": "The blank only adds HfO₂ to HfO₂, which should shift nothing, yet its vacuum step lies 0.26 ± 0.05 V from that of the stack with no layer, for an unknown cause. So the zero of these shifts is unsure by about that much, and those from the blank were mostly more negative than the measured ones. This layer's mean shift is negative from the blank and positive from the stack with no layer, so the calculation doesn't show which way it moves a threshold.", "threshold_shift_of_all_cells_V": {"mean": -0.063, "standard_error": 0.073, "cells": 124, "mean_from_the_stack_with_no_layer": 0.216}, "r2SCAN": {"vacuum_step_hafnia_less_silica_eV": -2.351, "slab_gap_eV": 2.031, "highest_filled_state_shares": {"Si": 0.04, "O": 0.95, "Hf": 0.0, "Ga": 0.01, "V": 0.0}, "lowest_empty_state_shares": {"Si": 0.0, "O": 0.27, "Hf": 0.02, "Ga": 0.0, "V": 0.71}, "threshold_shift_V": 0.825, "largest_force_left_eV_per_angstrom": 0.521, "dopants": {"Ga": {"effective_coordination_number": 3.99, "oxygen_bond_angstrom": 1.86, "share_of_its_oxygens_on_Si": 0.43, "share_of_its_oxygens_on_Hf": 0.36}, "V": {"effective_coordination_number": 3.85, "oxygen_bond_angstrom": 1.725, "share_of_its_oxygens_on_Si": 0.07, "share_of_its_oxygens_on_Hf": 0.53}}, "Si_O_Si_bridges": 44, "oxygens_on_one_Si": 8, "O_O_bonds": 0}, "structure_from_the_learned_potentials": {"cell_angstrom": [10.5, 10.5, 30.0], "elements": "Si Si O O Si O Si O Si Si O O O O O O Si O O Si O O Si O O O O O Si O O O O Si O O Si Si O O Si O Si Si O O Si Si O O O O O O Si O O O O O O O Si O O Si O Si Si O O Si O O O Hf Hf O Hf Hf O Hf Hf O O O O O O Hf O O O O O O O O O Hf Hf O O O Hf Hf O O O Hf O O O O Hf O Hf O O Hf Hf O Hf Hf Hf Hf O O O O O Hf O Hf O O O O O Hf O O O Hf Ga Ga O Ga O O V O V O O O O O O Ga O O O O O V O V", "tags": "101011110001111000100001101100000001100111100011101010011100011000010001112212221112122122111221222121121112122221211122121121211122221121211122111111111111111111111111", "positions_angstrom": [[7.603, 2.052, 17.919], [3.743, 7.962, 6.468], [5.837, 8.324, 12.921], [6.683, 7.696, 8.363], [9.244, 6.357, 12.201], [1.242, 7.853, 9.787], [6.221, 9.736, 12.327], [2.695, 5.614, 9.503], [7.82, 4.75, 7.521], [2.595, 2.684, 7.798], [5.491, 1.182, 6.635], [2.537, 0.757, 12.813], [4.19, 2.809, 12.935], [5.258, 0.373, 13.026], [6.06, 9.919, 10.708], [7.615, 5.301, 9.04], [2.109, 6.927, 8.778], [10.08, 1.79, 8.634], [6.063, 6.825, 10.691], [6.416, 6.373, 9.248], [4.412, 10.348, 8.597], [3.906, 3.559, 8.117], [4.159, 0.345, 7.06], [7.833, 10.04, 12.631], [2.376, 4.573, 12.246], [9.396, 4.462, 7.358], [0.453, 3.957, 15.754], [4.205, 1.23, 10.815], [6.806, 7.455, 6.752], [1.114, 6.364, 7.646], [6.284, 1.548, 9.131], [2.072, 2.208, 9.234], [2.573, 7.153, 5.616], [4.028, 4.717, 9.238], [5.128, 5.672, 8.585], [0.351, 3.64, 10.588], [10.123, 8.043, 9.867], [6.64, 1.864, 7.566], [7.368, 5.939, 6.496], [10.407, 5.308, 12.628], [0.967, 1.114, 12.576], [7.103, 7.069, 14.768], [9.326, 9.506, 12.347], [9.496, 8.738, 6.824], [3.752, 9.564, 6.168], [1.523, 3.654, 7.124], [4.044, 1.279, 12.429], [0.589, 2.198, 9.841], [4.446, 4.141, 10.682], [0.493, 5.216, 5.428], [4.875, 5.379, 13.02], [6.892, 3.44, 7.288], [10.429, 10.439, 13.075], [9.544, 8.254, 8.385], [1.056, 6.641, 6.054], [9.506, 6.77, 10.656], [9.686, 9.299, 10.792], [0.61, 1.082, 10.987], [3.296, 7.754, 8.033], [2.926, 1.389, 6.907], [8.011, 1.134, 7.168], [9.381, 7.931, 13.051], [0.841, 4.083, 12.099], [10.473, 7.84, 5.871], [5.292, 7.533, 6.136], [9.605, 1.288, 7.14], [10.063, 10.273, 6.758], [5.249, 0.498, 9.824], [0.107, 3.94, 6.42], [7.954, 8.522, 6.281], [10.096, 2.412, 6.032], [3.995, 4.278, 12.248], [0.498, 2.128, 20.933], [3.198, 3.205, 15.92], [1.885, 3.972, 22.755], [8.605, 0.471, 24.137], [4.463, 0.656, 20.514], [4.603, 7.476, 22.561], [3.358, 0.473, 24.146], [6.019, 2.222, 23.036], [6.403, 1.742, 16.842], [9.547, 7.564, 20.493], [10.362, 0.326, 16.591], [9.856, 3.975, 22.55], [8.571, 2.471, 20.613], [9.855, 0.474, 22.554], [4.654, 2.226, 24.512], [5.476, 9.233, 20.855], [4.604, 0.476, 22.558], [0.772, 5.723, 23.036], [8.487, 5.691, 20.523], [5.902, 7.393, 19.086], [2.735, 0.212, 19.51], [9.853, 7.474, 22.551], [1.884, 7.475, 22.756], [5.725, 2.205, 20.841], [9.902, 2.225, 24.51], [7.462, 9.224, 24.56], [7.462, 5.719, 24.565], [7.084, 5.53, 19.008], [6.019, 9.223, 23.038], [4.216, 0.019, 16.094], [9.24, 5.065, 18.06], [2.212, 2.223, 24.572], [1.781, 5.847, 19.302], [6.895, 9.182, 19.079], [3.199, 2.315, 20.837], [2.213, 9.224, 24.571], [0.48, 9.091, 20.828], [3.357, 7.473, 24.148], [7.134, 0.473, 22.745], [4.604, 3.98, 22.561], [1.884, 0.473, 22.758], [2.884, 7.78, 19.448], [0.771, 2.222, 23.04], [0.914, 3.995, 19.226], [1.488, 9.242, 18.99], [5.824, 5.558, 20.872], [9.903, 9.219, 24.511], [8.608, 7.469, 24.137], [9.723, 4.036, 20.453], [7.461, 2.22, 24.559], [9.337, 0.678, 20.472], [4.536, 7.242, 20.475], [0.77, 9.222, 23.039], [1.787, 2.096, 19.365], [7.134, 3.973, 22.746], [5.04, 5.017, 15.946], [2.722, 5.487, 17.445], [0.699, 2.7, 12.994], [7.131, 7.471, 22.753], [3.357, 3.973, 24.147], [9.903, 5.72, 24.508], [8.607, 3.97, 24.135], [3.281, 5.499, 20.543], [8.376, 7.651, 18.72], [4.654, 5.724, 24.522], [8.339, 9.303, 20.604], [2.211, 5.724, 24.567], [4.533, 3.835, 20.343], [0.498, 5.878, 20.93], [7.059, 6.164, 17.093], [4.656, 9.225, 24.517], [6.017, 5.72, 23.044], [9.286, 3.996, 16.522], [9.548, 6.844, 17.51], [7.856, 0.69, 18.845], [8.745, 8.034, 14.933], [1.135, 9.435, 17.089], [6.604, 9.335, 17.016], [6.714, 5.618, 15.578], [7.878, 4.379, 15.391], [3.953, 4.382, 17.181], [9.765, 6.806, 15.783], [0.386, 7.332, 18.789], [9.106, 9.654, 15.686], [9.025, 2.185, 17.055], [3.512, 3.123, 18.552], [1.324, 2.002, 17.348], [6.131, 6.591, 12.45], [5.268, 0.088, 18.738], [7.295, 3.49, 18.599], [0.104, 0.468, 18.895], [5.124, 4.842, 18.533], [7.819, 5.814, 12.576], [1.559, 2.664, 15.81], [0.901, 1.23, 15.081], [5.533, 0.178, 16.961]]}, "structure_after_r2SCAN": {"cell_angstrom": [10.5, 10.5, 30.0], "elements": "Si Si O O Si O Si O Si Si O O O O O O Si O O Si O O Si O O O O O Si O O O O Si O O Si Si O O Si O Si Si O O Si Si O O O O O O Si O O O O O O O Si O O Si O Si Si O O Si O O O Hf Hf O Hf Hf O Hf Hf O O O O O O Hf O O O O O O O O O Hf Hf O O O Hf Hf O O O Hf O O O O Hf O Hf O O Hf Hf O Hf Hf Hf Hf O O O O O Hf O Hf O O O O O Hf O O O Hf Ga Ga O Ga O O V O V O O O O O O Ga O O O O O V O V", "tags": "101011110001111000100001101100000001100111100011101010011100011000010001112212221112122122111221222121121112122221211122121121211122221121211122111111111111111111111111", "positions_angstrom": [[6.812, 1.483, 18.054], [3.743, 7.962, 6.468], [6.248, 8.278, 12.937], [6.683, 7.696, 8.363], [9.27, 6.228, 12.175], [1.246, 7.853, 9.787], [6.351, 9.738, 12.302], [2.695, 5.612, 9.511], [7.82, 4.75, 7.521], [2.595, 2.684, 7.798], [5.491, 1.182, 6.635], [2.569, 0.649, 12.834], [4.261, 2.688, 12.961], [5.272, 0.236, 13.045], [6.086, 9.887, 10.697], [7.615, 5.301, 9.04], [2.109, 6.927, 8.778], [10.08, 1.79, 8.634], [6.034, 6.738, 10.729], [6.416, 6.373, 9.248], [4.412, 10.348, 8.597], [3.906, 3.559, 8.117], [4.159, 0.345, 7.06], [7.927, 10.171, 12.573], [2.381, 4.408, 12.344], [9.396, 4.462, 7.358], [-0.533, 3.447, 15.694], [4.23, 1.172, 10.838], [6.806, 7.455, 6.752], [1.114, 6.364, 7.646], [6.284, 1.548, 9.131], [2.072, 2.208, 9.234], [2.573, 7.153, 5.616], [4.028, 4.717, 9.238], [5.128, 5.672, 8.585], [0.345, 3.527, 10.677], [10.121, 7.966, 9.85], [6.64, 1.864, 7.566], [7.368, 5.939, 6.496], [10.431, 5.194, 12.676], [1.005, 0.942, 12.505], [6.454, 6.565, 14.586], [9.318, 9.379, 12.332], [9.496, 8.738, 6.824], [3.752, 9.564, 6.168], [1.523, 3.654, 7.124], [4.076, 1.164, 12.448], [0.597, 2.143, 9.839], [4.436, 4.158, 10.72], [0.493, 5.216, 5.428], [4.917, 5.202, 13.164], [6.892, 3.44, 7.288], [10.57, 10.18, 12.963], [9.544, 8.254, 8.385], [1.056, 6.641, 6.054], [9.584, 6.65, 10.643], [9.609, 9.185, 10.769], [0.666, 0.968, 10.928], [3.296, 7.754, 8.033], [2.926, 1.389, 6.907], [8.011, 1.134, 7.168], [9.195, 7.804, 13.014], [0.836, 3.932, 12.188], [10.473, 7.84, 5.871], [5.292, 7.533, 6.136], [9.605, 1.288, 7.14], [10.063, 10.273, 6.758], [5.271, 0.474, 9.815], [0.107, 3.94, 6.42], [7.954, 8.522, 6.281], [10.096, 2.412, 6.032], [3.996, 4.145, 12.288], [-0.501, 1.454, 20.909], [2.285, 2.682, 15.949], [0.892, 3.272, 22.742], [7.611, -0.229, 24.124], [3.482, -0.013, 20.502], [3.61, 6.776, 22.549], [2.364, -0.227, 24.134], [5.025, 1.522, 23.023], [5.411, 1.397, 17.197], [8.608, 6.81, 20.441], [9.538, -0.195, 16.599], [8.862, 3.275, 22.538], [7.553, 1.529, 20.962], [8.861, -0.226, 22.542], [3.66, 1.526, 24.5], [4.511, 8.538, 20.84], [3.61, -0.224, 22.546], [-0.222, 5.023, 23.024], [7.537, 5.029, 20.415], [4.932, 6.732, 19.006], [1.766, -0.414, 19.47], [8.859, 6.774, 22.539], [0.891, 6.775, 22.744], [4.749, 1.523, 20.794], [8.909, 1.525, 24.498], [6.469, 8.524, 24.548], [6.468, 5.019, 24.553], [6.207, 4.995, 18.8], [5.025, 8.523, 23.026], [3.44, -0.348, 16.075], [8.113, 4.595, 17.703], [1.218, 1.523, 24.559], [0.775, 5.09, 19.302], [5.934, 8.51, 19.044], [2.245, 1.647, 20.825], [1.219, 8.524, 24.558], [-0.526, 8.469, 20.784], [2.363, 6.773, 24.136], [6.14, -0.227, 22.732], [3.61, 3.28, 22.548], [0.89, -0.227, 22.746], [1.905, 7.151, 19.506], [-0.222, 1.522, 23.027], [-0.284, 3.345, 19.237], [0.555, 8.585, 18.964], [4.845, 4.908, 20.843], [8.91, 8.519, 24.498], [7.614, 6.769, 24.125], [8.49, 3.15, 20.452], [6.467, 1.52, 24.547], [8.426, -0.14, 20.484], [3.574, 6.577, 20.456], [-0.223, 8.522, 23.027], [0.818, 1.499, 19.368], [6.141, 3.273, 22.733], [4.009, 4.529, 15.843], [1.895, 5.02, 17.472], [0.693, 2.499, 13.057], [6.137, 6.771, 22.74], [2.363, 3.273, 24.135], [8.909, 5.02, 24.495], [7.613, 3.27, 24.123], [2.328, 4.838, 20.499], [7.413, 6.986, 18.604], [3.66, 5.024, 24.51], [7.351, 8.554, 20.562], [1.217, 5.024, 24.555], [3.596, 3.19, 20.295], [-0.429, 5.296, 20.935], [5.964, 5.573, 16.824], [3.662, 8.525, 24.504], [5.023, 5.02, 23.031], [8.245, 3.401, 16.31], [8.647, 6.331, 17.327], [7.016, 0.059, 18.854], [8.016, 7.694, 14.707], [0.226, 8.83, 17.058], [5.79, 8.874, 16.987], [5.739, 5.128, 15.24], [6.864, 3.853, 15.135], [3.066, 3.878, 17.106], [9.016, 6.509, 15.637], [-0.569, 6.637, 18.722], [8.282, 9.299, 15.524], [8.054, 1.619, 16.955], [2.4, 2.709, 18.625], [0.355, 1.524, 17.35], [6.201, 6.458, 12.495], [4.321, -0.599, 18.73], [6.901, 2.854, 18.966], [-0.822, -0.159, 18.845], [4.432, 3.968, 18.417], [7.86, 5.627, 12.531], [0.628, 2.2, 15.804], [0.076, 0.759, 15.104], [4.714, -0.279, 17.005]]}, "run_times": ["melt and quench of 2 cells with the learned potential PET-MAD, 64 runs (168 atoms): 2,579 to 6,578 s each on 4 vCPUs (AMD EPYC, Intel Xeon).", "r²SCAN relaxation, 128 runs (168 atoms): 126 to 1,663 s each on 16 vCPUs (AMD EPYC, Intel Xeon).", "HSE06 single point, 4 runs (168 atoms): 616 to 1,709 s each on 16 vCPUs (AMD EPYC, Intel Xeon)."]}